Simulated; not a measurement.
{"formula": "V5Sn", "space_group": "Cmmm", "property": "magnetic ground state among collinear orders", "method": {"name": "r²SCAN", "program": "dft", "known_error": "On metals of V to Ni other than oxides and halides in our tests, it told rightly whether a magnet has a net moment or is an antiferromagnet in 82 of 96, made strong magnets' net moments 14% too large on average, and gave moments to 13 of 22 that have no magnetic order. Its competing phases and elements may have used one too. Put on one zero, their energies agreed within 0.13 meV per atom in nine of ten, but about one magnetic run in fifty ended in another state."}, "notes": ["The moments are spins alone, and a site's is that within a sphere whose radius is about 0.4 of its atom's shortest bond.", "A label such as V1 counts that element's sites, in the structure's order.", "The values with spin–orbit coupling rest on a further run, with no atom moved and the spins started along c. All the others leave it out."], "caution": "Some of these results are doubtful; see the notes after them.", "structure": {"cell": {"a": 4.355, "b": 12.629, "c": 3.191}, "sites": [["V", "2a", 0, 0, 0], ["V", "4i", 0, 0.319, 0], ["V", "4j", 0, 0.163, 0.5], ["Sn", "2c", 0.5, 0, 0.5]], "relaxed_in": "r²SCAN", "starting_structure": "a calculated one from the Alexandria database"}, "values": {"magnetic_order": "antiferromagnetic", "kind_of_order_is_decided_in_this_method": true, "net_moment_μB_per_formula_unit": 0.0, "site_moments_μB": {"V1": [0.86, -0.86], "V2": [1.0, -1.0]}, "with_spin_orbit": {"sizes_of_spin_moments_μB": {"V": {"from": 0.0, "to": 1.0}}}, "without_it_on_the_same_k_points": {"sizes_of_spin_moments_μB": {"V": {"from": 0.0, "to": 1.0}}}, "list_of_orders": [{"order": "the ground state's order (spins opposed in all of the V2–V2 pairs at 2.74 Å and all of the V1–V1 pairs at 3.21 Å)", "energy_meV_per_magnetic_atom": -1.9}, {"order": "spins opposed in all of the V2–V3 pairs at 2.50 Å, all of the V1–V3 pairs at 2.59 Å, all of the V2–V3 pairs at 2.72 Å, none of the V2–V2 pairs at 2.74 Å and none of the V1–V1 pairs at 3.21 Å", "energy_meV_per_magnetic_atom": 0}, {"order": "spins opposed in all of the V1–V1 pairs at 3.21 Å (0.7 μB on only 1/5 of the V)", "energy_meV_per_magnetic_atom": 3.5}]}, "ground_state": {"method": "r²SCAN", "program": "dft", "energy_above_hull_meV_per_atom": 37}, "notes_on_the_results": {"notes": ["By their coarse meshes of k-points, the list's energies can be several meV off.", "Spins are opposed in all of the V2–V2 pairs at 2.79 Å and in all of the V1–V2 pairs at 3.16 Å. DFT often gives a metal weak moments that the real one lacks, so this one's may not be real.", "This is the lowest state found from 30 collinear starts. The list's distances and energies, per magnetic atom, are from rougher runs with fewer k-points, on the structure relaxed from parallel spins. With the two compared states relaxed and with the full k-points, this state lies 6.7 meV per magnetic atom below the state that parallel spins led to. Some spins of a parallel start turned over by themselves, so there is no relaxed parallel state to compare with. The list leaves out further states, from +5.2 up. The atoms that count as magnetic here are 3/5 of the V."]}}